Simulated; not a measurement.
{"material": "amorphous SiO₂/largely crystalline HfO₂ with an oxide layer of 75% Ti and 25% Be", "family": "dipole layers between amorphous silica and largely crystalline hafnia", "design": {"dopant": "Ti", "codopant": "Be", "share": 25}, "added_cations_1e14_per_cm2": {"Be": 1.81, "Ti": 5.44}, "method": "Learned potentials made this structure. NEP89 quenched the two films, and PET-MAD relaxed them, and then, with every mass set to 25 u, melted the middle of the stack at 5000 K, held it at 3200 K for 4.5 ps, cooled it to 1400 K in 9 ps and then to 100 K, and relaxed it. r²SCAN at 500 eV (PAW, Γ point, dipole correction) then relaxed it for up to 12 steps, towards 0.12 eV/Å. Atoms tagged 0 stayed where the potentials put them, and those tagged 2 moved as one body. The undoped stacks' and crystalline oxides' values were calculated beforehand in the DFT code, with the same PAW files. A threshold shift is the vacuum step of a blank, which is the same stack with a layer of HfO₂, less this stack's.", "check_against_measurements": "This method missed its check: for six elements, differences between mean shifts were 0.32 V off, where 0.25 was allowed and predicting no change gives 0.44. That supports a large change's direction, and not its size. The other quantities are unchecked. No measured shift was compared for Be. Measured with Ti alone, in other stacks: about +0.25 V for 1 nm of its oxide (Maeng et al., Applied Physics Letters 96, 082905, 2010).", "limits": "There is no silicon channel, gate metal or fixed charge, and the layer was put at the interface by hand. The potentials have no explicit long-range electrostatics. PET-MAD's energies favour large dipoles more than r²SCAN's do, so it probably exaggerates differences between layers. The slab's free faces can set its gap. The melt's height is fixed by an assumed volume for each oxide, which the added thickness mostly repeats.", "note": "This is one small glass. Its step scatters from glass to glass by 0.6 to 1.2 V, depending on the layer, so only the mean of many is a prediction. A state's shares are as the DFT code divides it among the atoms, and another division would give other shares.", "zero_of_the_shifts": "The blank only adds HfO₂ to HfO₂, which should shift nothing, yet its vacuum step lies 0.26 ± 0.05 V from that of the stack with no layer, for an unknown cause. So the zero of these shifts is unsure by about that much, and those from the blank were mostly more negative than the measured ones. This layer's mean shift is negative from the blank and positive from the stack with no layer, so the calculation doesn't show which way it moves a threshold.", "threshold_shift_of_all_cells_V": {"mean": -0.066, "standard_error": 0.066, "cells": 126, "mean_from_the_stack_with_no_layer": 0.199}, "r2SCAN": {"vacuum_step_hafnia_less_silica_eV": -1.422, "slab_gap_eV": 2.61, "highest_filled_state_shares": {"O": 0.9, "Si": 0.01, "Hf": 0.07, "Ti": 0.0, "Be": 0.02}, "lowest_empty_state_shares": {"O": 0.18, "Si": 0.0, "Hf": 0.02, "Ti": 0.8, "Be": 0.0}, "threshold_shift_V": 0.04, "largest_force_left_eV_per_angstrom": 0.094, "dopants": {"Be": {"effective_coordination_number": 3.78, "oxygen_bond_angstrom": 1.648, "share_of_its_oxygens_on_Si": 0.38, "share_of_its_oxygens_on_Hf": 0.75}, "Ti": {"effective_coordination_number": 4.21, "oxygen_bond_angstrom": 1.869, "share_of_its_oxygens_on_Si": 0.41, "share_of_its_oxygens_on_Hf": 0.45}}, "Si_O_Si_bridges": 42, "oxygens_on_one_Si": 12, "O_O_bonds": 0}, "structure_from_the_learned_potentials": {"cell_angstrom": [10.5, 10.5, 29.0], "elements": "O O O O O O O O Si O Si O O O Si O Si O O Si O Si O O Si Si Si O O O Si O O O Si O Si O O O Si O O O O O O O O Si Si Si Si O Si O O O O Si O O Si O Si O Si O O O Si Si Hf O O Hf Hf O O O O Hf O O O O O Hf O Hf O O O O Hf O O Hf O Hf O Hf O O O O O O Hf O O O O Hf Hf Hf O Hf O O Hf O O O Hf O Hf O O O Hf Hf O O Hf O Hf O O O Hf O Hf O O O Ti O O O O O O Ti O O Be O Ti Ti O Ti O O Ti Be", "tags": "0010101011011011001010000001111001010101011010001010001011110011101010112121222212122121111211212112121222112222121121221121221221221121111212111111111111111111111111", "positions_angstrom": [[5.346, 7.885, 5.744], [6.791, 5.822, 6.145], [6.713, 8.677, 9.668], [0.037, 2.566, 6.96], [2.09, 4.267, 12.925], [3.437, 4.273, 8.379], [7.75, 4.784, 12.227], [1.665, 0.792, 5.992], [4.813, 7.602, 14.606], [6.485, 0.68, 10.581], [1.586, 2.216, 6.754], [7.008, 4.706, 9.838], [0.4, 8.657, 11.429], [2.336, 8.826, 7.49], [7.384, 10.192, 9.662], [1.825, 3.611, 10.252], [7.77, 0.373, 6.593], [4.191, 5.452, 6.121], [5.957, 2.954, 11.729], [1.474, 7.513, 7.967], [4.405, 0.778, 12.246], [8.383, 5.905, 6.414], [7.542, 0.557, 8.188], [5.347, 9.317, 7.941], [9.937, 8.491, 6.204], [5.214, 8.133, 9.055], [2.143, 9.734, 6.129], [10.297, 3.52, 12.111], [4.918, 7.459, 13.003], [4.404, 7.834, 10.371], [9.624, 9.582, 11.837], [5.153, 6.782, 8.14], [8.458, 3.424, 8.28], [1.888, 1.728, 12.051], [2.932, 2.97, 9.194], [2.597, 9.884, 10.822], [5.375, 6.476, 6.543], [9.371, 7.608, 19.837], [8.534, 5.994, 8.039], [2.644, 7.217, 11.878], [9.028, 3.075, 6.782], [6.694, 0.754, 13.262], [9.553, 5.152, 10.343], [8.937, 9.77, 6.294], [9.874, 6.006, 13.022], [9.098, 7.178, 5.668], [3.725, 9.862, 5.688], [1.899, 6.135, 7.187], [8.8, 9.995, 10.487], [8.52, 4.809, 9.15], [4.253, 6.87, 11.69], [2.922, 4.879, 6.948], [5.168, 9.394, 6.312], [10.449, 7.977, 7.659], [7.717, 7.7, 16.466], [0.84, 8.941, 5.425], [5.059, 5.446, 11.451], [10.118, 0.383, 12.686], [8.822, 8.634, 12.915], [1.403, 3.341, 11.798], [6.382, 10.398, 5.879], [2.355, 1.893, 8.141], [1.896, 8.355, 10.936], [3.717, 1.901, 10.135], [5.925, 1.334, 11.95], [8.192, 1.866, 6.085], [3.128, 0.863, 11.277], [2.261, 3.598, 6.156], [1.752, 7.514, 9.541], [8.988, 4.465, 5.93], [9.351, 4.88, 11.969], [6.41, 4.47, 11.334], [3.934, 2.425, 23.15], [10.061, 9.57, 18.182], [2.645, 4.178, 23.52], [2.64, 5.782, 19.422], [1.269, 4.177, 22.05], [0.146, 9.427, 21.753], [7.926, 5.92, 21.559], [7.921, 9.422, 21.559], [1.458, 4.062, 19.908], [3.931, 9.425, 23.15], [4.638, 9.224, 18.817], [5.4, 5.926, 21.752], [5.085, 7.675, 23.571], [6.913, 4.289, 19.97], [2.672, 9.425, 21.567], [6.598, 2.774, 16.029], [6.532, 4.771, 16.965], [4.565, 5.096, 16.979], [2.974, 0.08, 16.128], [7.89, 7.674, 23.511], [6.654, 0.561, 19.998], [5.798, 8.859, 14.833], [1.268, 7.678, 22.052], [8.812, 6.969, 17.492], [2.64, 0.675, 23.521], [2.698, 9.454, 19.223], [1.852, 8.711, 17.505], [3.936, 5.925, 23.148], [0.333, 0.159, 15.513], [6.52, 4.176, 22.045], [3.934, 1.298, 18.326], [10.331, 7.678, 23.575], [5.087, 4.176, 23.572], [2.642, 7.678, 23.523], [4.551, 3.052, 16.251], [1.132, 5.83, 18.055], [9.179, 9.425, 23.142], [2.676, 5.929, 21.566], [0.149, 2.427, 21.754], [5.395, 9.427, 21.755], [3.775, 4.176, 18.785], [9.181, 2.426, 23.143], [5.778, 0.39, 18.201], [9.31, 0.409, 16.772], [5.082, 0.676, 23.574], [2.749, 2.476, 19.45], [7.889, 0.678, 23.507], [10.329, 0.676, 23.571], [0.135, 7.645, 18.24], [7.636, 10.113, 17.87], [7.892, 4.178, 23.52], [6.541, 7.488, 19.839], [6.512, 0.677, 22.042], [7.923, 2.434, 21.559], [8.538, 9.723, 19.626], [0.152, 5.928, 21.759], [10.334, 4.174, 23.573], [1.816, 0.643, 19.865], [1.266, 0.677, 22.05], [9.181, 5.924, 23.145], [6.91, 4.022, 14.629], [2.841, 4.95, 15.828], [6.515, 7.677, 22.041], [1.695, 7.727, 19.855], [0.237, 3.906, 17.669], [4.181, 6.629, 18.389], [9.507, 2.255, 17.638], [2.674, 2.423, 21.568], [7.918, 6.036, 19.44], [5.397, 2.427, 21.754], [8.176, 2.634, 19.403], [1.791, 2.56, 17.617], [9.247, 4.424, 18.981], [8.042, 1.279, 15.493], [1.713, 4.163, 14.768], [9.262, 0.964, 19.914], [5.696, 0.724, 16.073], [7.865, 6.662, 15.152], [3.311, 7.925, 15.16], [0.336, 7.866, 15.159], [5.26, 6.184, 15.277], [1.943, 9.027, 15.541], [8.29, 9.077, 15.704], [2.001, 9.866, 13.758], [6.769, 5.392, 15.3], [6.351, 7.718, 17.272], [9.396, 7.406, 14.142], [0.98, 0.743, 13.872], [0.165, 4.284, 15.74], [3.126, 1.79, 16.421], [6.78, 2.24, 18.039], [2.013, 2.29, 14.872], [6.813, 10.369, 14.863], [5.441, 7.758, 18.59]]}, "structure_after_r2SCAN": {"cell_angstrom": [10.5, 10.5, 29.0], "elements": "O O O O O O O O Si O Si O O O Si O Si O O Si O Si O O Si Si Si O O O Si O O O Si O Si O O O Si O O O O O O O O Si Si Si Si O Si O O O O Si O O Si O Si O Si O O O Si Si Hf O O Hf Hf O O O O Hf O O O O O Hf O Hf O O O O Hf O O Hf O Hf O Hf O O O O O O Hf O O O O Hf Hf Hf O Hf O O Hf O O O Hf O Hf O O O Hf Hf O O Hf O Hf O O O Hf O Hf O O O Ti O O O O O O Ti O O Be O Ti Ti O Ti O O Ti Be", "tags": "0010101011011011001010000001111001010101011010001010001011110011101010112121222212122121111211212112121222112222121121221121221221221121111212111111111111111111111111", "positions_angstrom": [[5.346, 7.885, 5.744], [6.791, 5.822, 6.145], [6.714, 8.662, 9.664], [0.037, 2.566, 6.96], [2.132, 4.299, 12.801], [3.437, 4.273, 8.379], [7.764, 4.835, 12.163], [1.665, 0.792, 5.992], [4.952, 7.612, 14.49], [6.411, 0.662, 10.507], [1.586, 2.216, 6.754], [7.001, 4.733, 9.802], [0.422, 8.705, 11.368], [2.336, 8.826, 7.49], [7.366, 10.187, 9.638], [1.775, 3.596, 10.188], [7.77, 0.373, 6.593], [4.191, 5.452, 6.121], [5.989, 2.968, 11.67], [1.474, 7.513, 7.967], [4.414, 0.836, 12.252], [8.383, 5.905, 6.414], [7.542, 0.557, 8.188], [5.347, 9.317, 7.941], [9.937, 8.491, 6.204], [5.214, 8.133, 9.055], [2.143, 9.734, 6.129], [10.296, 3.512, 12.093], [5.01, 7.484, 12.89], [4.37, 7.839, 10.339], [9.641, 9.612, 11.78], [5.153, 6.782, 8.14], [8.458, 3.424, 8.28], [1.89, 1.743, 11.992], [2.932, 2.97, 9.194], [2.642, 9.901, 10.786], [5.375, 6.476, 6.543], [9.515, 7.62, 19.678], [8.534, 5.994, 8.039], [2.652, 7.236, 11.879], [9.028, 3.075, 6.782], [6.79, 0.781, 13.133], [9.58, 5.138, 10.313], [8.937, 9.77, 6.294], [9.938, 6.027, 12.936], [9.098, 7.178, 5.668], [3.725, 9.862, 5.688], [1.899, 6.135, 7.187], [8.787, 10.034, 10.459], [8.52, 4.809, 9.15], [4.249, 6.865, 11.647], [2.922, 4.879, 6.948], [5.168, 9.394, 6.312], [10.449, 7.977, 7.659], [7.838, 7.714, 16.324], [0.84, 8.941, 5.425], [5.033, 5.432, 11.406], [10.137, 0.403, 12.643], [8.846, 8.654, 12.847], [1.392, 3.348, 11.736], [6.382, 10.398, 5.879], [2.355, 1.893, 8.141], [1.927, 8.376, 10.914], [3.738, 1.925, 10.131], [5.933, 1.353, 11.882], [8.192, 1.866, 6.085], [3.148, 0.879, 11.261], [2.261, 3.598, 6.156], [1.765, 7.506, 9.538], [8.988, 4.465, 5.93], [9.365, 4.884, 11.932], [6.41, 4.493, 11.296], [4.05, 2.455, 22.963], [10.205, 9.598, 18.044], [2.761, 4.208, 23.333], [2.768, 5.813, 19.235], [1.384, 4.207, 21.863], [0.262, 9.457, 21.566], [8.042, 5.95, 21.372], [8.037, 9.452, 21.372], [1.573, 4.085, 19.706], [4.047, 9.455, 22.964], [4.752, 9.229, 18.646], [5.515, 5.956, 21.565], [5.201, 7.705, 23.384], [7.02, 4.318, 19.784], [2.788, 9.455, 21.38], [6.754, 2.759, 15.844], [6.684, 4.766, 16.803], [4.714, 5.074, 16.825], [3.129, 0.118, 15.902], [8.006, 7.704, 23.324], [6.752, 0.575, 19.812], [5.982, 8.835, 14.698], [1.384, 7.708, 21.865], [8.933, 6.998, 17.353], [2.756, 0.705, 23.335], [2.823, 9.495, 19.052], [1.984, 8.764, 17.335], [4.052, 5.955, 22.961], [0.481, 0.174, 15.44], [6.636, 4.206, 21.858], [4.044, 1.287, 18.143], [10.447, 7.708, 23.388], [5.203, 4.206, 23.386], [2.758, 7.708, 23.336], [4.705, 3.029, 16.063], [1.267, 5.871, 17.876], [9.295, 9.455, 22.956], [2.792, 5.959, 21.38], [0.265, 2.457, 21.567], [5.511, 9.457, 21.568], [3.893, 4.182, 18.609], [9.297, 2.456, 22.956], [5.9, 0.385, 18.012], [9.45, 0.461, 16.674], [5.198, 0.706, 23.388], [2.873, 2.49, 19.264], [8.005, 0.708, 23.321], [10.445, 0.706, 23.385], [0.265, 7.677, 18.066], [7.768, 10.118, 17.693], [8.008, 4.208, 23.334], [6.668, 7.534, 19.664], [6.628, 0.707, 21.856], [8.039, 2.464, 21.373], [8.661, 9.729, 19.457], [0.268, 5.958, 21.572], [10.45, 4.204, 23.387], [1.925, 0.675, 19.689], [1.382, 0.707, 21.863], [9.297, 5.954, 22.959], [7.027, 4.031, 14.469], [2.976, 4.945, 15.701], [6.631, 7.707, 21.855], [1.827, 7.759, 19.668], [0.37, 3.951, 17.556], [4.326, 6.627, 18.22], [9.611, 2.319, 17.481], [2.79, 2.453, 21.381], [8.05, 6.064, 19.263], [5.512, 2.457, 21.567], [8.272, 2.669, 19.223], [1.905, 2.578, 17.454], [9.362, 4.467, 18.841], [8.21, 1.268, 15.329], [1.804, 4.2, 14.649], [9.355, 0.987, 19.715], [5.868, 0.702, 15.895], [7.991, 6.655, 15.03], [3.461, 7.958, 15.042], [0.471, 7.889, 15.034], [5.393, 6.182, 15.134], [2.068, 9.045, 15.394], [8.466, 9.058, 15.562], [2.062, 9.886, 13.605], [6.898, 5.389, 15.171], [6.467, 7.741, 17.116], [9.498, 7.436, 14.046], [1.04, 0.76, 13.78], [0.271, 4.336, 15.628], [3.243, 1.82, 16.241], [6.888, 2.242, 17.861], [2.093, 2.329, 14.734], [6.984, 10.353, 14.703], [5.558, 7.773, 18.419]]}, "run_times": ["melt and quench of 2 cells with the learned potential PET-MAD, 64 runs (166 atoms): 2,324 to 5,666 s each on 4 vCPUs (AMD EPYC, Intel Xeon).", "r²SCAN relaxation, 128 runs (166 atoms): 115 to 806 s each on 16 vCPUs (AMD EPYC, Intel Xeon).", "HSE06 single point, 4 runs (166 atoms): 637 to 804 s each on 16 vCPUs (AMD EPYC, Intel Xeon)."]}